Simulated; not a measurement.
{"material": "Rh₂Si on GaAs(001)", "family": "semiconductors under one contact", "design": {"semiconductor": "GaAs", "face": "(001)", "contact": "Rh2Si"}, "name": "Rh₂Si on GaAs(001)", "semiconductor": "GaAs", "semiconductor_face": "(001)", "contact": "Rh2Si", "contact_structure": "Co₂Si type", "contact_space_group": "Pnma", "spin": "none, so any magnetic order is left out", "terminating_element": null, "segregated_element": null, "method": "Periodic cells of alternating semiconductor and contact, each with two interfaces and its own orientation of the contact, which takes the strain. The learned potential PET-MAD chose each cell's endings and arrangement. Our DFT code then relaxed all but the semiconductor's middle in r²SCAN (PAW, 480 eV). A barrier joins r²SCAN's Fermi level to the bulk's HSE06 band edges through the electrostatic potential in that middle, with spin–orbit coupling in the valence edge. It and the interface energy are means of the cell's two interfaces. The interface energy is against the bulk semiconductor and the strained contact, whose strain energy is the learned potential's, at the chemical potentials given, which are in the middle of any range that is left free, and against the pure element for any added atoms. That with no reservoir has each cell at the potentials that favour it least, of those that the two crystals allow. A relaxation has settled once its forces are under 0.12 eV/Å and the next step promises under 0.03 eV, or once they are under 0.35 eV/Å and two steps have gained under 0.03 eV.", "check_against_measurements": {"summary": "The calculated electron barriers were compared with 84 published values, for cleanly laid metals and a few silicides on 16 semiconductors, and their difference between two semiconductors under one contact was 0.42 eV off (root mean square), or 0.38 eV without two partly finished cases. Diamond, SiC, GaN and ZnO were then set aside, as their barriers had been 0.6 to 1.2 eV off in separate checks of changing the contact, and on the other eleven it was 0.30 eV off, against 0.58 eV for predicting none, with barriers that were 0.16 eV too low on average, and nearly 0.4 eV on ZnS, ZnTe and CdTe. The difference between two contacts on one III–V crystal was worse than predicting none, and so was that between two nitrides or other such compounds on Si or Ge. On Ge, counting a later comparison, six of the seven contacts that were calculated under 0.35 eV measure 0.49 to 0.60. The ordered alloys, InAs, GaSb, AlSb, AlP, BP, BAs, BeTe, CdSe, the polar faces of CdS, compound contacts on any of these but Si and Ge, hole barriers, interface energies and the effect of changing the face are unchecked.", "properties": {"electron barrier": {"bar": "missed, with an error in a change of 0.42 eV, against a bar of 0.40 and 1.50 for predicting no change, once two partly finished cases are counted", "least_change_taken_as_resolved": "0.45 eV"}}, "failed": {"a barrier's change between two contacts on one III–V crystal": "an error in a change of 0.22 eV, against a bar of 0.40 and 0.17 for predicting no change", "a barrier's change between two nitrides or other such compounds on Si or Ge": "an error in a change of 0.36 eV, against a bar of 0.40 and 0.26 for predicting no change"}}, "notes": ["with one cell, the barrier is that of the arrangement found, and another search could give a different one", "arsenic's chemical potential is against its layers as r²SCAN relaxed them, which lie much further apart than in grey arsenic", "every interface is clean and at 0 K; the search lets the outer 3 to 4 Å of each crystal mix, which for a reactive metal can take up most or all of the contact, as that may be only 11 Å thick", "the search is short and can miss the lowest arrangement, and the barriers have no image lowering or band bending", "the k-mesh is shifted to leave out the zone's centre, so states at a band's very edge aren't sampled; a negative barrier means that the Fermi level lies in the band, and its size is rough", "VASP supplied the band edges' small steps from the k-mesh to the true extrema, and the spin–orbit shift"], "electron_barrier_eV": 0.77, "hole_barrier_eV": 0.46, "hse06_band_gap_eV": 1.23, "interface_energy_J_per_m2": 1.17, "interface_energy_with_no_reservoir_J_per_m2": 1.49, "values_are": "means over the cells", "cells_without_a_result": 0, "barrier_standard_error_eV": 0.14, "barrier_standard_error_is": "from the 0.14 eV by which such a contact's cells usually scatter", "chemical_potentials_against_the_elements_eV": {"Ga": -0.45, "As": -0.45, "Rh": -0.56, "Si": -1.12}, "cells": [{"contact_face": "(001)", "contact_strains_percent": [3.9, -3.6], "area_angstrom2": 64.3, "formula": "As32Ga34Rh51Si24", "electron_barrier_eV": 0.77, "hole_barrier_eV": 0.46, "interface_energy_J_per_m2": 1.17, "k_mesh": [6, 2, 1], "largest_force_eV_per_angstrom": 0.129, "relaxation_settled": true, "thickest_mixed_layer_angstrom": 0.8, "contact_atoms": 75, "contact_atoms_over_3.6_angstrom_from_the_semiconductors": 48, "structure_from_the_learned_potential": {"lattice_angstrom": [[4.01, 4.01, 0.0], [-8.019, 8.019, 0.0], [3.457, -2.112, 38.467]], "species": ["Rh", "Rh", "Rh", "Si", "Si", "Si", "Rh", "Rh", "Rh", "Rh", "Si", "Rh", "Si", "Si", "Rh", "Rh", "Rh", "Rh", "Ga", "As", "Rh", "Ga", "Ga", "Ga", "As", "As", "As", "As", "Ga", "Ga", "Ga", "Ga", "As", "As", "As", "As", "Ga", "Ga", "Ga", "Ga", "As", "As", "As", "As", "Ga", "Ga", "Ga", "Ga", "As", "As", "As", "As", "Ga", "Ga", "Ga", "Ga", "As", "As", "As", "As", "Ga", "Ga", "Ga", "Ga", "As", "As", "As", "As", "Ga", "Ga", "Ga", "Ga", "As", "As", "As", "As", "Ga", "Ga", "Ga", "Ga", "Ga", "As", "Rh", "As", "As", "Rh", "Ga", "Rh", "Rh", "Rh", "Si", "Si", "Si", "Rh", "Rh", "Rh", "Rh", "Rh", "Rh", "Si", "Si", "Si", "Rh", "Rh", "Rh", "Rh", "Rh", "Rh", "Si", "Si", "Si", "Rh", "Rh", "Rh", "Rh", "Rh", "Rh", "Si", "Si", "Si", "Rh", "Rh", "Rh", "Rh", "Rh", "Rh", "Si", "Si", "Si", "Rh", "Rh", "Rh", "Rh", "Rh", "Rh", "Si", "Si", "Si", "Rh", "Rh", "Rh"], "cartesian_positions_angstrom": [[-0.343, 2.183, -14.382], [-2.918, 4.962, -14.365], [-5.632, 7.647, -14.265], [1.297, 6.462, -13.902], [-4.06, 11.858, -13.84], [-5.329, 5.296, -13.797], [-2.92, 7.691, -13.505], [2.22, 2.284, -13.325], [-0.24, 4.707, -13.299], [-0.318, 7.414, -12.484], [-2.087, 5.79, -12.354], [-3.148, 10.266, -12.25], [-4.747, 8.486, -12.166], [0.169, 2.64, -12.156], [2.429, 4.997, -12.146], [-4.366, 6.194, -11.78], [-1.862, 3.685, -11.077], [-6.753, 8.889, -10.908], [-5.036, 10.829, -10.775], [0.439, 5.998, -10.77], [0.742, 3.7, -10.15], [-6.016, 6.038, -9.991], [-2.85, 6.018, -9.852], [-0.797, 1.798, -9.678], [-6.034, 8.056, -8.601], [-2.073, 8.0, -8.616], [-2.075, 4.072, -8.551], [2.265, 4.069, -8.299], [-4.025, 8.041, -7.168], [0.031, 4.072, -7.169], [-0.105, 7.958, -7.132], [-7.777, 7.942, -6.935], [0.016, 2.035, -5.696], [-0.012, 6.009, -5.668], [-4.031, 6.007, -5.728], [-3.996, 9.949, -5.619], [-6.015, 6.015, -4.253], [2.005, 2.005, -4.253], [2.005, 6.015, -4.253], [-2.005, 6.015, -4.253], [-6.015, 8.019, -2.835], [2.005, 4.01, -2.835], [-2.005, 4.01, -2.835], [-2.005, 8.019, -2.835], [-4.01, 4.01, -1.418], [-4.01, 8.019, -1.418], [4.01, 4.01, -1.418], [0.0, 4.01, -1.418], [-4.01, 6.015, 0.0], [-4.01, 10.024, 0.0], [0.0, 2.005, 0.0], [0.0, 6.015, 0.0], [2.005, 6.015, 1.418], [-2.005, 6.015, 1.418], [-6.015, 6.015, 1.418], [2.005, 2.005, 1.418], [-2.005, 4.01, 2.835], [-2.005, 8.019, 2.835], [-6.015, 8.019, 2.835], [2.005, 4.01, 2.835], [4.01, 4.01, 4.253], [0.0, 4.01, 4.253], [0.0, 8.019, 4.253], [-4.01, 8.019, 4.253], [-0.01, 2.013, 5.694], [-0.025, 6.014, 5.685], [-3.983, 6.017, 5.7], [-4.01, 10.014, 5.629], [-2.03, 10.029, 7.041], [-5.977, 10.0, 7.063], [1.961, 6.028, 7.105], [-1.98, 6.05, 7.178], [2.084, 3.984, 8.482], [-6.043, 7.978, 8.469], [-2.013, 8.124, 8.562], [-2.085, 4.01, 8.607], [0.028, 3.392, 9.67], [-4.08, 7.83, 9.964], [0.048, 0.235, 10.056], [-4.071, 4.544, 10.129], [-2.368, 10.239, 11.364], [-1.528, 6.857, 11.628], [0.323, 2.072, 11.685], [-5.236, 9.409, 11.693], [1.572, 4.261, 11.81], [-3.911, 6.254, 11.869], [-1.24, 3.835, 12.486], [-4.224, 11.429, 12.622], [0.984, 6.121, 13.265], [-1.779, 8.655, 13.244], [-3.488, 4.392, 13.682], [-6.033, 7.028, 13.793], [-0.731, 1.574, 13.838], [-1.721, 5.921, 13.811], [-4.442, 8.785, 13.858], [1.118, 3.383, 14.029], [-6.954, 8.779, 15.007], [-4.204, 6.194, 15.018], [-1.513, 3.475, 15.092], [0.119, 5.138, 15.375], [-2.576, 7.789, 15.368], [-5.236, 10.421, 15.418], [-0.195, 7.486, 15.806], [-2.853, 10.148, 15.867], [2.504, 4.83, 15.963], [-2.139, 5.548, 16.817], [-4.817, 8.237, 16.808], [0.548, 2.858, 16.842], [-4.525, 5.823, 17.347], [-7.199, 8.493, 17.37], [-1.858, 3.156, 17.412], [-2.177, 8.161, 17.681], [-4.844, 10.836, 17.715], [0.476, 5.499, 17.702], [-3.659, 4.036, 18.681], [-6.31, 6.696, 18.677], [-0.977, 1.351, 18.708], [-1.313, 6.375, 19.03], [-3.965, 9.036, 19.017], [1.366, 3.702, 19.02], [-3.69, 6.657, 19.531], [-6.358, 9.324, 19.529], [-1.034, 3.983, 19.553], [-1.701, 8.642, 20.504], [-4.372, 11.318, 20.507], [0.968, 5.982, 20.5], [-3.315, 4.353, 21.02], [-5.978, 7.033, 21.0], [-0.658, 1.694, 21.033], [-1.638, 6.032, 21.374], [-4.309, 8.706, 21.362], [1.026, 3.358, 21.344], [-4.187, 6.15, 22.311], [-6.868, 8.832, 22.294], [-1.539, 3.477, 22.357], [-2.53, 7.814, 22.714], [-5.197, 10.485, 22.713], [0.149, 5.153, 22.671], [-0.172, 7.6, 23.263], [-2.8, 10.21, 23.213], [2.568, 4.822, 23.23]]}, "structure_relaxed_in_r2scan": {"lattice_angstrom": [[4.01, 4.01, 0.0], [-8.019, 8.019, 0.0], [3.41, -2.059, 38.494]], "species": ["Rh", "Rh", "Rh", "Si", "Si", "Si", "Rh", "Rh", "Rh", "Rh", "Si", "Rh", "Si", "Si", "Rh", "Rh", "Rh", "Rh", "Ga", "As", "Rh", "Ga", "Ga", "Ga", "As", "As", "As", "As", "Ga", "Ga", "Ga", "Ga", "As", "As", "As", "As", "Ga", "Ga", "Ga", "Ga", "As", "As", "As", "As", "Ga", "Ga", "Ga", "Ga", "As", "As", "As", "As", "Ga", "Ga", "Ga", "Ga", "As", "As", "As", "As", "Ga", "Ga", "Ga", "Ga", "As", "As", "As", "As", "Ga", "Ga", "Ga", "Ga", "As", "As", "As", "As", "Ga", "Ga", "Ga", "Ga", "Ga", "As", "Rh", "As", "As", "Rh", "Ga", "Rh", "Rh", "Rh", "Si", "Si", "Si", "Rh", "Rh", "Rh", "Rh", "Rh", "Rh", "Si", "Si", "Si", "Rh", "Rh", "Rh", "Rh", "Rh", "Rh", "Si", "Si", "Si", "Rh", "Rh", "Rh", "Rh", "Rh", "Rh", "Si", "Si", "Si", "Rh", "Rh", "Rh", "Rh", "Rh", "Rh", "Si", "Si", "Si", "Rh", "Rh", "Rh", "Rh", "Rh", "Rh", "Si", "Si", "Si", "Rh", "Rh", "Rh"], "cartesian_positions_angstrom": [[-0.211, 2.21, -14.441], [-2.869, 4.926, -14.332], [-5.575, 7.6, -14.276], [1.384, 6.435, -13.852], [-3.998, 11.82, -13.832], [-5.279, 5.256, -13.772], [-2.882, 7.627, -13.511], [2.31, 2.192, -13.328], [-0.189, 4.698, -13.278], [-0.274, 7.369, -12.481], [-2.016, 5.756, -12.309], [-3.09, 10.216, -12.241], [-4.689, 8.407, -12.138], [0.224, 2.607, -12.212], [2.551, 4.935, -12.298], [-4.285, 6.142, -11.747], [-1.837, 3.616, -11.117], [-6.741, 8.91, -10.916], [-4.994, 10.841, -10.794], [0.291, 6.227, -10.474], [0.793, 3.842, -10.337], [-5.959, 6.026, -9.974], [-2.875, 6.047, -9.765], [-0.792, 1.787, -9.753], [-6.05, 8.047, -8.61], [-2.103, 8.034, -8.556], [-2.039, 4.073, -8.569], [2.18, 4.11, -8.328], [-4.065, 8.056, -7.134], [0.027, 4.082, -7.108], [-0.091, 7.982, -7.142], [-7.829, 7.936, -6.99], [0.004, 2.019, -5.702], [-0.013, 6.042, -5.654], [-4.028, 6.013, -5.715], [-4.006, 9.973, -5.614], [-6.015, 6.015, -4.253], [2.005, 2.005, -4.253], [2.005, 6.015, -4.253], [-2.005, 6.015, -4.253], [-6.015, 8.019, -2.835], [2.005, 4.01, -2.835], [-2.005, 4.01, -2.835], [-2.005, 8.019, -2.835], [-4.01, 4.01, -1.418], [-4.01, 8.019, -1.418], [4.01, 4.01, -1.418], [0.0, 4.01, -1.418], [-4.01, 6.015, 0.0], [-4.01, 10.024, 0.0], [0.0, 2.005, 0.0], [0.0, 6.015, 0.0], [2.005, 6.015, 1.418], [-2.005, 6.015, 1.418], [-6.015, 6.015, 1.418], [2.005, 2.005, 1.418], [-2.005, 4.01, 2.835], [-2.005, 8.019, 2.835], [-6.015, 8.019, 2.835], [2.005, 4.01, 2.835], [4.01, 4.01, 4.253], [0.0, 4.01, 4.253], [0.0, 8.019, 4.253], [-4.01, 8.019, 4.253], [-0.012, 2.014, 5.69], [-0.014, 6.005, 5.676], [-3.986, 6.017, 5.681], [-4.022, 10.018, 5.622], [-2.035, 10.04, 7.015], [-5.986, 10.004, 7.068], [1.965, 6.012, 7.108], [-1.982, 6.005, 7.145], [2.081, 3.977, 8.498], [-6.036, 7.979, 8.475], [-2.016, 8.096, 8.464], [-2.094, 3.996, 8.61], [0.015, 3.366, 9.692], [-4.023, 7.816, 9.902], [0.052, 0.271, 10.089], [-4.15, 4.51, 10.067], [-2.506, 10.098, 11.331], [-1.643, 6.876, 11.597], [0.421, 2.09, 11.7], [-5.122, 9.354, 11.71], [1.592, 4.306, 11.814], [-3.994, 6.217, 11.789], [-1.188, 3.82, 12.496], [-4.222, 11.462, 12.672], [1.004, 6.087, 13.331], [-1.775, 8.645, 13.259], [-3.489, 4.358, 13.666], [-6.013, 7.02, 13.74], [-0.699, 1.593, 13.815], [-1.732, 5.912, 13.789], [-4.419, 8.787, 13.928], [1.135, 3.365, 14.06], [-6.954, 8.742, 14.992], [-4.216, 6.153, 15.032], [-1.528, 3.466, 15.096], [0.107, 5.125, 15.4], [-2.575, 7.769, 15.378], [-5.243, 10.402, 15.446], [-0.174, 7.479, 15.836], [-2.838, 10.135, 15.868], [2.514, 4.841, 15.962], [-2.127, 5.55, 16.8], [-4.831, 8.24, 16.813], [0.552, 2.864, 16.843], [-4.516, 5.829, 17.35], [-7.194, 8.503, 17.36], [-1.839, 3.161, 17.421], [-2.181, 8.156, 17.707], [-4.842, 10.846, 17.734], [0.489, 5.495, 17.733], [-3.628, 4.054, 18.689], [-6.293, 6.711, 18.691], [-0.946, 1.374, 18.717], [-1.304, 6.373, 19.032], [-3.964, 9.037, 19.017], [1.382, 3.703, 19.049], [-3.674, 6.668, 19.553], [-6.334, 9.336, 19.542], [-1.004, 3.99, 19.579], [-1.667, 8.679, 20.519], [-4.343, 11.356, 20.546], [0.998, 5.999, 20.514], [-3.302, 4.354, 21.046], [-5.965, 7.051, 21.03], [-0.649, 1.698, 21.065], [-1.616, 6.053, 21.383], [-4.289, 8.732, 21.359], [1.051, 3.37, 21.381], [-4.171, 6.156, 22.338], [-6.854, 8.841, 22.349], [-1.528, 3.481, 22.383], [-2.51, 7.835, 22.735], [-5.175, 10.486, 22.782], [0.167, 5.167, 22.7], [-0.166, 7.596, 23.278], [-2.786, 10.207, 23.241], [2.582, 4.809, 23.257]]}}], "notes_on_the_results": {"notes": ["the search could add or remove atoms at the chemical potentials given, as if from a reservoir, and the interface energy includes what that gained; had the two crystals been their only source, with pure elements left over, the same cells would give 1.49 J/m², or less if those elements reacted in turn", "the calculated gap is 0.2 to 0.4 eV narrower than the measured one"]}, "run_times": ["structure search with the learned potential PET-MAD (141 atoms): 1,131 s on 16 vCPUs (AMD EPYC).", "r²SCAN relaxation in our DFT code (141 atoms): 378 s on 16 vCPUs (AMD EPYC).", "r²SCAN single point in our DFT code (141 atoms): 750 s on 16 vCPUs (AMD EPYC)."]}